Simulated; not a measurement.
{"formula": "LiAgPa2S6", "space_group": "R3", "property": "effective masses", "method": {"name": "r²SCAN without spin–orbit coupling or phonons, as the bare bands' conductivity masses, averaged over each edge's carriers at 300 K", "program": "The DFT code and BoltzTraP2 26.3.1"}, "notes": ["A carrier's mass is the harmonic mean over directions.", "The distance to the next band is the least at one k-point, among the states within 0.1 eV of the edge.", "A density-of-states mass gives the effective density of states at 300 K, and can lie under the conductivity mass where a band isn't parabolic.", "In reality an actinide's 5f bands are much changed by spin–orbit coupling and by correlation, which are left out, so the figures for any edge that is made of them are only a rough guide.", "Coordinates of k are in the reciprocal axes of the conventional cell.", "The remaining notes are on the crystal's structure and ground state.", "Few compounds of Pa have been made, so a missing competing phase is likelier than usual.", "r²SCAN puts Cu's and Ag's filled d levels too high, so such a compound's gap is typically 0.6 to 1.1 eV too narrow, and can close.", "With spin–orbit coupling a gap in r²SCAN is usually too narrow, so it needn't be nearer the real one than the gap without."], "caution": "Some of these results are doubtful; see the notes after them.", "structure": {"cell": {"a": 6.601, "c": 18.526}, "sites": [["Li", "3a", 0, 0, 0], ["Ag", "3a", 0, 0, 0.4957], ["Pa", "3a", 0, 0, 0.1883], ["Pa", "3a", 0, 0, 0.6851], ["S", "9b", 0.013, 0.3396, 0.268], ["S", "9b", 0.0307, 0.6844, 0.7652]], "relaxed_in": "r²SCAN", "starting_structure": "a calculated one from the Alexandria database"}, "values": {"electron_mass_mₑ": 5.5, "electron_masses_by_direction_mₑ": {"in the ab plane": 5.5, "along c": 5.5}, "electron_density_of_states_mass_mₑ": 3.7, "effective_density_of_conduction_states_at_300_K_per_cm3": 1.8e+20, "conduction_bottom_at": "Γ", "distance_to_the_next_conduction_band_eV": 0.02, "hole_mass_mₑ": 1.8, "hole_masses_by_direction_mₑ": {"in the ab plane": 2.1, "along c": 1.4}, "hole_density_of_states_mass_mₑ": 5.3, "effective_density_of_valence_states_at_300_K_per_cm3": 3e+20, "valence_top_at": "near k = (0.34, −0.16, 0.13)", "distance_to_the_next_valence_band_eV": 0.02}, "ground_state": {"method": "r²SCAN", "program": "dft", "energy_above_hull_meV_per_atom": 36, "magnetic_order": "none"}, "notes_on_the_results": {"on_the_method": {"known_error": "We have no test on bands as narrow as its electrons', whose masses depend strongly on the functional, and whose real carriers often hop as small polarons."}}, "run_times": {"this_property": ["r²SCAN single point with band energies, 2 runs (10 atoms, 50 k-points): 11 s (bands at 1 k-point) and 21 s (bands at 43 k-points) on 4 vCPUs (Intel Xeon).", "r²SCAN single point with band energies, 4 runs (10 atoms, 50 k-points): from 11 s (bands at 286 k-points) to 27 s (bands at 320 k-points) on 16 vCPUs, summing to 86 s.", "BoltzTraP2, band interpolation and Boltzmann transport (10 atoms, 11 bands, 564 irreducible k-points): 9 s on 4 vCPUs (AMD EPYC).", "Together these used 26 vCPU-minutes."]}}